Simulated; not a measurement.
{"step": "SiF(CH3)3* → SiF(CH3)2* + CH3*", "face": "W(110)", "about": "Part of a network of reactions for the thermal atomic layer deposition of W on itself. The slab was cut from the crystal at rev-vdW-DF2's lattice (a = 3.172 Å), and is 6.7 Å thick, with its lowest 50% of atoms held. In rev-vdW-DF2's tests of this slab with Cl, CO and an adatom, a finer k-mesh than the energies' moved an energy of adsorption by up to 0.04 eV (2.1%), a wider cell (where the site was the same) by 0.010 eV (0.5%), and more held layers by 0.02 eV (0.8%), where the percentages are of those energies' mean size.", "method": "Plane-wave PAW DFT in our DFT code. rev-vdW-DF2 made the structures and vibrations, from starts that learned potentials proposed, and r²SCAN+rVV10, optB88-vdW and RPBE are single points on those structures. optB88-vdW is close kin to rev-vdW-DF2, so their agreement shows little, and RPBE has no dispersion, so it binds large fragments too weakly. A star marks what is adsorbed. Each fragment is alone in its cell on a clean face, where a film that grows is crowded and rough. Energies are electronic, with no zero-point energy unless they say so. The slab is W64, with its lowest 32 atoms held, in a cell of 1.14 nm² by 25 Å, with a dipole correction. Its k-mesh is 3×3 for structures and 3×3 for energies, which are extrapolated from a Gaussian smearing of 0.2 eV. Each energy had a search for lower electronic states. rev-vdW-DF2's also tested for a magnet, and the other methods have spin only where it found one. Wavenumbers are with the slab held still, so by the reduced mass the stretch of a bond to one of its atoms is too low, by up to about half where that atom is much the lighter. Reactants and products are each at their lowest found, and apart, from runs that aren't among those timed here. For a metal complex that any cycle doses, a whole silane, H2, O2, O3 and N2O, that is only among the forms in which it lands from the gas. Free molecules and solids were relaxed in rev-vdW-DF2 too, in cells and meshes of their own, and each method has one cutoff for them and the slab. Atoms count as bonded within 1.22 times the sum of their covalent radii plus 0.1 Å, and hollows of different stacking aren't told apart.", "search": "The learned potential PET-MAD began 36 scans and 80 guesses with the bonds half made, and refined the lowest. Another learned potential climbed from 32 copies of the lowest tops. DFT tried 3 of the lowest paths, and a lower one may exist. Moves between sites and conformers are taken to be faster than the step. One calculator jumped between all these structures, which is the likely cause of any warning on its trajectory's energy.", "known_errors": ["Against 15 barriers of small molecules on Ru, Rh, Ir and NiAl, derived from measurements (three are those of functionals that match molecular beams, one of them RPBE), the mean absolute error was 0.41 eV (46% of the mean size) in rev-vdW-DF2, 0.50 (55%) in r²SCAN+rVV10, 0.35 (39%) in optB88-vdW and 0.16 (18%) in RPBE. On average rev-vdW-DF2 put the 7 from the gas 0.56 eV (77%) too low, the 5 splittings on the surface 0.29 eV (31%) too low and the 3 recombinations 0.28 eV (22%) too high. In rev-vdW-DF2, 29 differences between them of over 0.2 eV (0.87 on average) were 58% off, and 86% had the right sign. So rev-vdW-DF2 missed our pass mark (0.2 eV and 25%, with differences under 50% off and 85% right in sign). RPBE met it. Trends between faces are barely tested. No measured case had a halogen, a precursor or a large ligand, or was on Mo or a silicide.", "A random 162 steps were searched again on PET-MAD alone, about three times as hard and from another seed. In rev-vdW-DF2 its top was over 0.1 eV lower (about 14% of a typical barrier) in 24, and that much higher in 11. Only 10 of the lower ones were converged saddles that lead to the products, and those were at most 0.5 eV lower.", "As a test of the program alone, VASP made r²SCAN+rVV10 single points on the same structures for 1099 steps of smaller fragments without spin. Its barriers differed from our DFT code's by a mean 0.004 eV (0.6% of their mean size), and by at most 0.03."], "outcome": "On the lowest proposed path DFT couldn't converge this step's saddle, so the barrier is only an estimate, which may be too high or too low. The top is no stationary point: DFT relaxed it with its reacting coordinates held where PET-MAD's path was highest, and with springs on any other bond within the adsorbate that was about to part. Its distances from the slab were held too, as a first relaxation slid away from that point or was otherwise unsound. ", "reaction_energy_eV": {"rev-vdW-DF2": -1.08, "r²SCAN+rVV10": -1.35, "optB88-vdW": -0.82, "RPBE": -0.51, "range": "0.84 eV, 89% of their mean size (0.53 eV without RPBE)", "signs": "agree"}, "in_rev-vdW-DF2": {"apart": {"SiF(CH3)3*": "F to 1 W", "CH3*": "C to 3 W", "SiF(CH3)2*": "Si to 3 W; F to 1 W"}, "at_the_top": {"bonds_to_the_slab_Å": {"Si5–W(s)": [3.16], "C6–W(s)": [2.58], "F14–W(s)": [2.22]}, "own_bonds_Å": {"C1–Si5": 1.86, "Si5–C6": 2.2, "Si5–C10": 1.86, "Si5–F14": 1.67}, "bader_charge_e": -0.18, "bader_charges_e": {"C1": -0.72, "Si5": 2.63, "C6": -0.62, "C10": -0.77, "F14": -0.89}, "work_function_eV": {"clean": 5.02, "with_it": 4.03}, "d_band_centre_of_the_bonded_atoms_when_clean_eV": 0.0, "largest_move_of_a_slab_atom_Å": 0.12, "wavenumbers_cm-1": "36 46 71 86 102 151 175 186 193 210 215 239 269 283 357 587 626 665 691 709 743 789 815 828 1032 1244 1250 1370 1373 1383 1404 1408 1411 2685 2781 2905 2938 2977 2987 2997 3012 3016"}}, "notes": ["SiF(CH3)3* is taken as it lands from the gas, with no full bond from its Si to the slab. A form with one may be much lower, and may be the one in which it lands on another face.", "In RPBE the reactant lies above the free molecule at this structure, so that method's rates here mean little."], "run_times": ["a search for a fragment's poses with the learned potential PET-MAD (78 atoms): 402 s on 16 vCPUs (Intel Xeon).", "a search for a step's saddles with the learned potential PET-MAD (78 atoms): 2,761 s on 16 vCPUs (Intel Xeon).", "rev-vdW-DF2 search for a saddle and its ends in our DFT code, with the learned potential PET-MAD choosing the steps, 2 runs (78 atoms): 2,956 to 19,910 s each on 16 vCPUs (Intel Xeon).", "rev-vdW-DF2 relaxation of a slab in our DFT code (64 atoms): 78 s on 16 vCPUs (Intel Xeon).", "rev-vdW-DF2 single point on a slab in our DFT code, with a search for lower electronic states, 3 runs (64 to 78 atoms): 122 to 500 s each on 16 vCPUs (AMD EPYC, Intel Xeon).", "r²SCAN+rVV10 single point on a slab in our DFT code, with a search for lower electronic states, 2 runs (64 to 78 atoms): 151 to 241 s each on 16 vCPUs (AMD EPYC).", "optB88-vdW single point on a slab in our DFT code, with a search for lower electronic states, 2 runs (64 to 78 atoms): 45 to 198 s each on 16 vCPUs (AMD EPYC, Intel Xeon).", "RPBE single point on a slab in our DFT code, with a search for lower electronic states, 2 runs (64 to 78 atoms): 29 to 90 s each on 16 vCPUs (AMD EPYC, Intel Xeon).", "searches for saddles and their ends with a learned potential, and not DFT (78 atoms): 32 s on one shared H100.", "rev-vdW-DF2 relaxation of a held top in our DFT code, with the learned potential PET-MAD choosing the steps (78 atoms): 182 s on 16 vCPUs (AMD EPYC).", "rev-vdW-DF2 force constants of an adsorbate by finite differences in our DFT code, 3 runs (78 atoms): 919 to 2,692 s each on 16 vCPUs (AMD EPYC, Intel Xeon)."]}